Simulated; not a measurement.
{"formula": "BiSbTe3", "space_group": "P2/m", "property": "a dopant's or impurity's charge states, levels and formation energy", "of": {"defect": "As on Bi's site"}, "series": ["Guests on Bi's site in BiSbTe3 (P2/m)", "As on Bi's site in different crystals"], "results": {"r²SCAN+rVV10": {"method": {"name": "r²SCAN+rVV10 supercell at one k-point, searched from several starting structures in PBEsol, corrected for its size, and set against HSE06's band edges, with the energies of the states that are stable or nearly so from a larger supercell of 100 atoms at four k-points", "program": "VASP 6.6.1 for the supercells and the alignment of the band edges, and our DFT code for the host's permittivities, gap in HSE06 and competing phases, with our own scripts for the search, the relaxations and the size correction", "known_error": "As it's run here, against 16 measured levels of s and p elements on a site (12 in Si or Ge), this method was 0.09 eV off on average, or 7% of the gap (34% at worst), where guessing mid-gap is 31% off. That passed our mark. It gave no value for 2 more. For impurities of all sorts it missed our pass mark in Ge, since it lacked over a fifth of the levels and it often mistook the change from one guest to another: 29 levels were 24% of the gap off on average, and mostly too high. The tests of the method as it's run here weren't blind: the calculation, and our rules for which values count, were refined after results on those cases had been seen, though nothing was fitted to them. Formation energies were checked only for 8 interstitial 3d metals in Si, and were 0.43 eV (16%) from measured ones on average, and mostly too low.", "formation_energies": "They are VASP's, all raised by 0.02 eV, which is our DFT code's difference from it on single points at a charge of 0, each with its own elements. That is because VASP's PAW files here are lighter."}, "values": {"host_band_gap_in_HSE06_eV": 0.6, "stable_charges": [0], "transition_levels": [], "formation_energy_with_fermi_level_at_valence_band_top_eV": {"0": 0.14}, "formation_energy_with_fermi_level_in_mid_gap_eV": 0.14, "growth_for_these_energies": {"favours_the_defect": "most", "chemical_potentials_from_elements_at_0_K_eV": {"As": -0.01, "Bi": -0.67}, "in_equilibrium_with": ["solid As₂Te₃ from the Materials Project", "solid Bi₂Te₃ from the Materials Project"]}}, "bader_charges": {"method": "Bader's partition of r²SCAN+rVV10's density in our DFT code, on VASP's structures and spins, in units of e. They are usually much smaller than formal charges.", "by_the_cell's_charge": {"0": {"guest": 0.22, "atom_that_it_replaces": 0.77, "nearest_neighbours": [{"element": "Te", "count": 6, "mean_charge": -0.4, "in_the_perfect_crystal": -0.5}]}}}, "second_code": {"method": "Our DFT code repeated the stable states in r²SCAN+rVV10 as single points on VASP's structures and spins, with its own PAW files and its own energies of the elements. It then searched each for a lower electronic state, with the spin free and the atoms held. The structures, the band edges, any change in a larger supercell and any hydrogen-like estimate are taken from the first calculation, so those aren't checked.", "formation_energy_from_the_elements_in_mid_gap": {"VASP_eV": 0.78, "dft_eV": 0.8, "difference_as_percent": 2.2}, "search_by_charge": {"0": "It found no state more than 0.05 eV lower."}}}, "HSE06": {"method": {"name": "HSE06 supercell at one k-point, with the atoms relaxed from where r²SCAN+rVV10 left them after a search in PBEsol, and corrected for its size, with r²SCAN+rVV10's changes of energy in a larger supercell of 100 atoms at four k-points", "program": "Our DFT code, after the semilocal runs in VASP 6.6.1, with our own scripts for the search, the relaxations and the size correction", "known_error": "As it's run here, against 18 measured levels of s and p elements on a site (13 in Si or Ge), this method was 0.08 eV off on average, or 9% of the gap (36% at worst), and mostly too high, where guessing mid-gap is 32% off. That passed our mark. For impurities of all sorts it missed our pass mark in Ge, since it lacked over a fifth of the levels and it often mistook the change from one guest to another: 30 levels were 24% of the gap off on average, and mostly too high. The tests of the method as it's run here weren't blind: the calculation, and our rules for which values count, were refined after results on those cases had been seen, though nothing was fitted to them."}, "values": {"host_band_gap_eV": 0.63, "stable_charges": [0], "transition_levels": []}}, "DD-RSH-CAM": {"method": {"name": "DD-RSH-CAM supercell at one k-point, with the atoms relaxed from where r²SCAN+rVV10 left them after a search in PBEsol, and corrected for its size, with r²SCAN+rVV10's changes of energy in a larger supercell of 100 atoms at four k-points", "program": "Our DFT code, after the semilocal runs in VASP 6.6.1, with our own scripts for the search, the relaxations and the size correction", "known_error": "As it's run here, against 16 measured levels of s and p elements on a site (13 in Si or Ge), this method was 0.10 eV off on average, or 10% of the gap (42% at worst), and mostly too high, where guessing mid-gap is 31% off. That passed our mark. It gave no value for 2 more. For impurities of all sorts it missed our pass mark in Ge, since it lacked over a fifth of the levels and it often mistook the change from one guest to another: 30 levels were 23% of the gap off on average, and mostly too high. The tests of the method as it's run here weren't blind: the calculation, and our rules for which values count, were refined after results on those cases had been seen, though nothing was fitted to them."}, "values": {"host_band_gap_eV": 0.47, "stable_charges": [0], "transition_levels": []}}}, "agreement": "The functionals r²SCAN+rVV10, HSE06 and DD-RSH-CAM agree that this defect stays neutral, with no donor or acceptor level. These results aren't independent: the hybrids start from r²SCAN+rVV10's structures and spins, or from each other's, and try no other charge, and r²SCAN+rVV10 takes HSE06's band edges.", "formation_energy_from_the_elements_in_mid_gap": {"about": "The guest comes from its element at 0 K, and any atom that it replaces returns to its own, so no compound limits their chemical potentials. The Fermi level is in the middle of HSE06's gap, and each method has its own lowest charge there. The elements have r²SCAN's structures and magnetic orders in each method, but for weak moments and moves worth under 0.05 eV, and any change that r²SCAN found in a larger supercell is added in each. Unless it's noted otherwise, the r²SCAN and rev-vdW-DF2 values are VASP's, shifted by our DFT code's difference from it on single points in r²SCAN. The HSE06 value comes from the same code and supercells as its levels, with no dispersion forces. The rev-vdW-DF2 value comes from single points in VASP on r²SCAN's structures and spins, at each charge within 0.5 eV of the lowest in r²SCAN. HSE06's and rev-vdW-DF2's formation energies haven't been checked against measurements.", "r²SCAN+rVV10": {"program": "VASP, shifted towards our DFT code", "charge": 0, "energy_eV": 0.8}, "HSE06": {"program": "our DFT code", "charge": 0, "energy_eV": 0.76, "by_charge_with_fermi_level_at_valence_band_top_eV": {"0": 0.76}}, "rev-vdW-DF2": {"program": "VASP, shifted towards our DFT code", "charge": 0, "energy_eV": 0.56}, "agreement": {"on_the_sign": "they agree", "spread_eV": 0.24, "spread_as_percent_of_the_mean_size": 34}}, "explaining_quantities": {"about": "These are for the first supercell, and the charges that came out stable, except those whose energy is only an estimate. Each functional relaxes from the last one's structure, and stops once it's predicted to gain under 8 meV more (16 in r²SCAN, after its first step), so distances may be a few hundredths of an Å off its own minimum, or still the last one's. One k-point can split bonds that should be equal, by as much as 6% for a soft centre in a narrow gap, and so a splitting of that size doesn't show a real distortion. A guest's move off its site may be false too. Orbitals are Kohn–Sham ones at the supercell's one k-point, which misses the band edges, and count from that functional's own valence-band top with no correction for the cell's charge, so they aren't transition levels. The nearest atoms needn't all be bonded.", "host_band_edges_on_r²SCAN+rVV10's_structure_with_the_mean_potentials_aligned": {"r²SCAN+rVV10": {"valence_band_top_eV": 0.0, "conduction_band_bottom_eV": 0.44}, "HSE06": {"valence_band_top_eV": -0.16, "conduction_band_bottom_eV": 0.44}}, "host_static_permittivity_in_r²SCAN_principal_values": [27.1, 157.0, 159.9], "r²SCAN+rVV10": {"moments_and_shares": "within VASP's atomic spheres", "nearest_atoms_of_the_replaced_atom_Å": {"Te": [3.05, 3.06, 3.09, 3.22, 3.22, 3.24]}, "by_charge": {"0": {"nearest_atoms_Å": {"Te": [2.78, 2.8, 2.83, 3.14, 3.16, 3.17]}, "guest_off_its_site_Å": 0.01, "largest_move_of_a_host_atom_Å": 0.27, "the_cell's_moment_μB": 0, "highest_filled_orbital": {"eV": -0.25, "percent_on_the_guest": 1}, "lowest_empty_orbital": {"eV": 0.58, "percent_on_the_guest": 4}}}}, "HSE06": {"moments_and_shares": "Hirshfeld's and Voronoi's, in our DFT code", "nearest_atoms_of_the_replaced_atom_Å": {"Te": [3.04, 3.06, 3.08, 3.21, 3.21, 3.23]}, "by_charge": {"0": {"nearest_atoms_Å": {"Te": [2.72, 2.74, 2.77, 3.16, 3.17, 3.2]}, "guest_off_its_site_Å": 0.04, "largest_move_of_a_host_atom_Å": 0.3, "the_cell's_moment_μB": 0, "highest_filled_orbital": {"eV": -0.24, "percent_on_the_guest": 1}, "lowest_empty_orbital": {"eV": 0.85, "percent_on_the_guest": 4}}}}, "DD-RSH-CAM": {"moments_and_shares": "Hirshfeld's and Voronoi's, in our DFT code", "nearest_atoms_of_the_replaced_atom_Å": {"Te": [3.05, 3.06, 3.09, 3.22, 3.22, 3.24]}, "by_charge": {"0": {"nearest_atoms_Å": {"Te": [2.74, 2.76, 2.79, 3.15, 3.17, 3.19]}, "guest_off_its_site_Å": 0.03, "largest_move_of_a_host_atom_Å": 0.3, "the_cell's_moment_μB": 0, "highest_filled_orbital": {"eV": -0.26, "percent_on_the_guest": 1}, "lowest_empty_orbital": {"eV": 0.67, "percent_on_the_guest": 4}}}}}, "structure": {"host": {"relaxed_in": "r²SCAN+rVV10", "relaxed_by": "our DFT code", "cell": {"a": 7.526, "b": 4.339, "c": 10.692, "beta": 103.61}, "sites": [["Bi", "2m", 0.3967, 0, 0.1951], ["Sb", "2n", 0.1013, 0.5, 0.8084], ["Te", "1a", 0, 0, 0], ["Te", "1e", 0.5, 0.5, 0], ["Te", "2m", 0.2064, 0, 0.646], ["Te", "2n", 0.2771, 0.5, 0.3604]], "starting_structure": "an ordered model of a disordered alloy, made by putting other elements into a structure from the Materials Project or the Crystallography Open Database and relaxing it with the learned potential PET-OMat"}, "defect_in_r²SCAN+rVV10": {"supercell_vectors_Å": [[-7.526, 8.678, 0.004], [5.016, 4.339, 10.388], [2.51, 8.678, -10.393]], "the_16_nearest_atoms_from_the_guest_by_charge_Å": {"0": [["Te", -1.17, 1.96, 1.58], ["Te", -1.18, -1.99, 1.58], ["Te", 2.38, -0.03, 1.53], ["Te", 1.22, 2.09, -2.0], ["Te", -2.43, -0.03, -2.02], ["Te", 1.21, -2.13, -2.02], ["Sb", -3.72, 2.11, -0.09], ["Sb", -3.73, -2.14, -0.09], ["Sb", 3.73, 2.16, -0.09], ["Bi", 0.01, 4.31, -0.04], ["Bi", 0.03, -4.31, -0.04], ["Sb", 3.73, -2.2, -0.08], ["Sb", -1.29, 2.13, -4.05], ["Sb", -1.27, -2.21, -4.04], ["Bi", 2.52, -0.03, -4.08], ["Te", -4.92, -0.03, 1.64]]}}}, "notes": {"on all the methods": ["Charges from +2 to −2 were calculated, in a supercell of 50 atoms whose images lie 11.5 Å apart. There, at one mean-value k-point, away from Γ, VASP relaxed 37 defect structures with PBEsol, and then, with r²SCAN+rVV10, the best at each charge that the defect held. A relaxation stops, often at its first step in the second functional, once it is predicted to gain under 4 meV more in the first or 8 meV in the second (16 after its first step), and that gain is counted. One that runs out of steps may have up to 50 meV left. The size correction (after Kumagai and Oba) uses a static permittivity of 27 to 160 by axis. Across a direct gap of only 0.47 eV that permittivity may be too large, and so the correction too small. It may also be unconverged. Of the structures in PBEsol, 4 began from random distortions, at a charge of 0. Where PBEsol left other forms near the best there, the lowest few were relaxed in r²SCAN+rVV10 too. That stage found no clearly lower state that is counted.", "An electron that might trap itself beside it wasn't sought.", "Only the nearest neighbours are listed, so longer bonds may be left out.", "Every value leaves out spin–orbit coupling, which in r²SCAN+rVV10 narrows the host's gap by 0.35 eV (78%).", "The host was relaxed with its symmetry kept. On a coarser k-mesh that both codes took, VASP's gap with the supercell's PAW files differs from our DFT code's in HSE06 by −0.069 eV (−11.4%), and in DD-RSH-CAM by −0.055 eV (−11.9%). The conduction-band bottom is set by our DFT code's gap, so depths below it from VASP's cells would change by as much against VASP's own.", "DD-RSH-CAM's share of exact exchange comes from the electronic permittivity in r²SCAN, and wasn't made self-consistent. Fitted to the screening in the random-phase approximation on r²SCAN's bands, its inverse range is 1.17 Å⁻¹.", "Spin–orbit coupling closes the host's gap in r²SCAN, or nearly does, and may invert its bands, so that gap's change may understate how far the edges move.", "The search can still miss a lower structure. In 91 settled defects of a random sample, twelve further random starting structures at each charge that they held lowered the least energy at some Fermi level by over 0.1 eV in 11, in r²SCAN's first supercell. The median of those falls was 0.4 eV (17% of the gap), and the largest 1.9 eV. Counting unstable charges too, 27 of 424 states fell by over 0.1 eV. This record's values include no such further random structures.", "To scale any error here, 0.1 eV is 17% of this crystal's gap in HSE06. The tests and other runs of ours that the methods' notes cite mostly used earlier builds of the programs."], "on r²SCAN+rVV10": ["Aligned by the mean electrostatic potential, HSE06's valence-band top lies 0.16 eV below r²SCAN+rVV10's, and its conduction-band bottom 0.01 eV above r²SCAN+rVV10's, whose gap is 0.44 eV with the supercell's settings. Unless it is said below, a deep level stays put while those edges move, so its depth changes by that edge's shift.", "With r²SCAN+rVV10, VASP also relaxed the states that are stable or nearly so in a larger supercell, of 100 atoms whose images lie 15.1 Å apart, and corrected them likewise. That changed their energies by 0.00 eV at 0. In that cell they and the perfect crystal were last relaxed with four k-points in place of one, which by itself changed their energies by up to 0.01 eV. The results include those changes, while the structures are the first cell's. Any other charge takes the change of the nearest one that was repeated. Counting from the valence-band top, the first cell alone gave no level in the gap.", "The defect is neutral at every Fermi level, with no level in the gap.", "At a charge of 0, it has 6 Te at 2.78 to 3.17 Å, where Bi had 6 Te at 3.06 to 3.23 Å.", "These energies put the crystal 2 meV per atom above its competing phases of other formulas, which is within the functional's error, so it is taken as level with them, which narrows the chemical potentials' range or fixes them.", "The chemical potentials rest on energies at 0 K in r²SCAN+rVV10, by our DFT code, of the elements, the host and any competing phases, each relaxed within its symmetry and searched for lower magnetic states in small cells. Those phases were picked from lists of known and predicted crystals by earlier calculations and learned potentials' estimates, so one may have been missed. Unmeasured cells that seem to be only the host with a little of the guest weren't counted.", "The formation energy depends only on the difference between the two chemical potentials, and other pairs may give the same."], "on HSE06": ["Our DFT code then relaxed the perfect cell and one of the defect's structures in HSE06, on the same lattice but without dispersion forces. The perfect cell's atoms moved by up to 0.05 Å, which gained 0.05 eV, and the defect's structures were given the same moves beforehand. The valence-band top and the gap of 0.63 eV are HSE06's by our DFT code for the crystal's own cell, whose atoms were relaxed likewise, but on a k-mesh and with its symmetry kept. That widened the gap by 0.03 eV.", "At each structure's end our DFT code searched for a lower electronic state, with the net spin free. The atoms were held in that search, so it can miss a state that is lower only once they have moved. For the states that count it found none more than 0.03 eV lower.", "With r²SCAN+rVV10, VASP also relaxed the states that are stable or nearly so in a larger supercell, of 100 atoms whose images lie 15.1 Å apart, and corrected them likewise. That changed their energies by 0.00 eV at 0. In that cell they and the perfect crystal were last relaxed with four k-points in place of one, which by itself changed their energies by up to 0.01 eV. HSE06 wasn't run in that cell, and its energies at those charges are given the same changes. Any other charge takes the change of the nearest one that was repeated.", "The defect is neutral at every Fermi level, with no level found in the gap. No positive state was found to be stable in the gap. No negative state was found to be stable in the gap.", "Counting from the valence-band top, the study from r²SCAN+rVV10's energies, in HSE06's gap of 0.60 eV on r²SCAN's structure, has no level in the gap.", "At a charge of 0, it has 6 Te at 2.72 to 3.20 Å, where Bi had 6 Te at 3.06 to 3.22 Å.", "The defect's own relaxation in HSE06 gained 0.04 eV at 0."], "on DD-RSH-CAM": ["Our DFT code then relaxed the perfect cell and one of the defect's structures in DD-RSH-CAM, on the same lattice but without dispersion forces. The perfect cell's atoms moved by up to 0.02 Å, which gained 0.00 eV, and the defect's structures were given the same moves beforehand. The valence-band top and the gap of 0.47 eV are DD-RSH-CAM's by our DFT code for the crystal's own cell, whose atoms were relaxed likewise, but on a k-mesh and with its symmetry kept. That widened the gap by 0.01 eV. DD-RSH-CAM's share of exact exchange falls from 100% at short range to 3% at long range, which is the inverse of the crystal's electronic permittivity, and is half way between at 0.4 Å.", "At each structure's end our DFT code searched for a lower electronic state, with the net spin free. The atoms were held in that search, so it can miss a state that is lower only once they have moved. For the states that count it found none more than 0.03 eV lower.", "With r²SCAN+rVV10, VASP also relaxed the states that are stable or nearly so in a larger supercell, of 100 atoms whose images lie 15.1 Å apart, and corrected them likewise. That changed their energies by 0.00 eV at 0. In that cell they and the perfect crystal were last relaxed with four k-points in place of one, which by itself changed their energies by up to 0.01 eV. DD-RSH-CAM wasn't run in that cell, and its energies at those charges are given the same changes. Any other charge takes the change of the nearest one that was repeated.", "The defect is neutral at every Fermi level, with no level found in the gap. No positive state was found to be stable in the gap. No negative state was found to be stable in the gap.", "Counting from the valence-band top, the study from r²SCAN+rVV10's energies, in HSE06's gap of 0.6 eV, has no level in the gap.", "At a charge of 0, it has 6 Te at 2.74 to 3.19 Å, where Bi had 6 Te at 3.06 to 3.23 Å.", "The defect's own relaxation in DD-RSH-CAM gained 0.02 eV at 0."]}, "run_times": ["HSE06 single point, with a search for lower states, in our DFT code (50 atoms): 13 s on one H100.", "HSE06 relaxation, with a search for lower states, in our DFT code, 2 runs (50 atoms): 161 to 420 s each on 8 vCPUs (AMD EPYC).", "HSE06 band edges of the host in our DFT code (10 atoms): 12 s on 16 vCPUs (AMD EPYC).", "HSE06 relaxation of the host's own cell in our DFT code (10 atoms): 47 s on 8 vCPUs (AMD EPYC).", "HSE06 band edges of the host in our DFT code (10 atoms): 24 s on 8 vCPUs (AMD EPYC).", "DD-RSH-CAM single point, with a search for lower states, in our DFT code (50 atoms): 219 s on 8 vCPUs (AMD EPYC).", "DD-RSH-CAM relaxation, with a search for lower states, in our DFT code, 2 runs (50 atoms): 155 to 727 s each on 8 vCPUs (AMD EPYC, Intel Xeon).", "DD-RSH-CAM band edges of the host in our DFT code (10 atoms): 14 s on 16 vCPUs (AMD EPYC).", "DD-RSH-CAM relaxation of the host's own cell in our DFT code (10 atoms): 58 s on 8 vCPUs (AMD EPYC).", "DD-RSH-CAM band edges of the host in our DFT code (10 atoms): 74 s on 8 vCPUs (Intel Xeon).", "HSE06 single point of a reference in our DFT code, 2 runs (2 atoms): 16 to 28 s each on 8 vCPUs (AMD EPYC).", "r²SCAN+rVV10 single point, with a search for lower states, in our DFT code, 2 runs (50 atoms): 57 to 162 s each on 8 vCPUs (AMD EPYC, Intel Xeon).", "r²SCAN+rVV10 single point of a reference in our DFT code, 2 runs (2 atoms): 4 to 8 s each on 8 vCPUs (AMD EPYC, Intel Xeon)."]}